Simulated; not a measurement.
{"formula": "Ba2LaNbO6", "space_group": "C2/m", "property": "electric field gradients and quadrupole couplings", "method": {"name": "r²SCAN", "program": "dft", "known_error": "In our tests on 74 crystals, 83 quadrupole couplings of various elements lay typically 10% from the measured ones, and within 25% four times in five, though small ones can be far off."}, "notes": ["The gradients are for atoms at rest. Vzz is the tensor's principal value of largest size. A coupling is the size of eQVzz/h, for the isotope's tabulated quadrupole moment Q (Stone, IAEA, INDC(NDS)-0833, 2021). A site's number counts its element's sites in the structure's order.", "The remaining notes are on the crystal's structure and ground state.", "In a wide-gap oxide of Ti, V, Nb, Ta, Mo or W, the gap in r²SCAN is typically 0 to 15% below the measured edge of absorption, by our tests."], "caution": "Some of these results are doubtful; see the notes after them.", "values": {"sites": {"Ba": {"Vzz_1e21_V_per_m2": -6.41, "asymmetry": 0.72, "isotope": "137Ba", "quadrupole_coupling_size_MHz": 36.6, "highest_NQR_line_MHz": 19.8}, "La": {"Vzz_1e21_V_per_m2": -5.37, "asymmetry": 0.65, "isotope": "139La", "quadrupole_coupling_size_MHz": 26.7, "highest_NQR_line_MHz": 5.47}, "Nb": {"Vzz_1e21_V_per_m2": -0.81, "asymmetry": 0.95, "Vzz_axis": "at 53° to its shortest bond (to O)", "isotope": "93Nb", "quadrupole_coupling_size_MHz": 6.24, "highest_NQR_line_MHz": 0.959}, "O1": {"Vzz_1e21_V_per_m2": -1.34, "asymmetry": 0.95, "isotope": "17O", "quadrupole_coupling_size_MHz": 0.83, "highest_NQR_line_MHz": 0.221}, "O2": {"Vzz_1e21_V_per_m2": -1.42, "asymmetry": 0.35, "isotope": "17O", "quadrupole_coupling_size_MHz": 0.881, "highest_NQR_line_MHz": 0.258}}}, "structure": {"cell": {"a": 10.529, "b": 6.093, "c": 6.171, "beta": 125.14}, "sites": [["Ba", "4i", 0.2478, 0, 0.7407], ["La", "2a", 0, 0, 0], ["Nb", "2d", 0, 0.5, 0.5], ["O", "4i", 0.2737, 0, 0.2011], ["O", "8j", 0.0402, 0.2687, 0.3152]], "relaxed_in": "r²SCAN", "starting_structure": "a measured one from the Crystallography Open Database"}, "ground_state": {"method": "r²SCAN", "program": "dft", "energy_above_hull_meV_per_atom": 0, "magnetic_order": "none"}, "notes_on_the_results": {"notes": ["By Löwdin's projections, Nb's d orbitals hold 3.03 electrons, and dxy + dx²−y² − (dxz + dyz)/2 − dz² is 0.00, with z along the axis of Vzz. These counts move charge from anions to cations, so they compare only between sites with like neighbours, and to about 0.03 electron. A positive imbalance makes Vzz more positive, but uneven p orbitals, which aren't counted, often outweigh it.", "Where the asymmetry is near 1, Vzz's sign and axis say little."]}, "run_times": {"this_property": ["r²SCAN single point with electric field gradients (10 atoms, 6×6×6 k-mesh): 9 s on 4 vCPUs (AMD EPYC).", "r²SCAN single point (10 atoms, 6×6×6 k-mesh): 12 s on 4 vCPUs (AMD EPYC).", "Together these used 84 vCPU-seconds."]}}